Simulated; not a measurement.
{"formula": "C21H21ClO3Sn", "space_group": "R3", "property": "band gap", "method": {"name": "HSE06, without phonons or spin–orbit coupling, but for the values that name the coupling", "program": "dft", "known_error": "In our tests on crystals of molecules or rare-gas atoms, HSE06's gap was 2 to 4.6 eV narrower than our G₀W₀'s and 3.8 narrower than one measured band gap, though 0.3 above one edge of absorption."}, "notes": ["HSE06's band edges were sought on its k-mesh, at points where the ground state's bands lie at or near their edges, and where its own levels pointed to a narrower gap. So a place that symmetry doesn't fix is usually taken from those bands, and is only rough.", "The change that spin–orbit coupling makes to the gap is from HSE06 made self-consistent with it.", "Coordinates of k are in the reciprocal axes of the conventional cell."], "values": {"band_gap_eV": 4.36, "gap_type": "indirect", "valence_top_at": "near k = (0, 1, 0.04)", "conduction_bottom_at": "zone-boundary point k = (0, 1, 0.5)", "least_direct_gap_eV": 4.39, "least_direct_gap_at": "zone-boundary point k = (0, 1, 0.5)", "band_gap_with_spin_orbit_eV": 4.35, "least_direct_gap_with_spin_orbit_eV": 4.39}, "structure": {"cell": {"a": 15.83, "c": 6.53}, "sites": [["Sn", "3a", 0, 0, -0.0041], ["H", "9b", -0.0014, 0.636, 0.0837], ["H", "9b", 0.0098, 0.546, 0.9409], ["H", "9b", 0.0284, 0.1442, 0.3513], ["H", "9b", 0.0061, 0.7884, 0.3293], ["H", "9b", 0.0863, 0.4958, 0.5621], ["H", "9b", 0.0827, 0.3786, 0.1134], ["H", "9b", 0.178, 0.7163, 0.482], ["C", "9b", 0.0103, 0.4667, 0.522], ["C", "9b", 0.0452, 0.6045, 0.0538], ["C", "9b", 0.1271, 0.3969, 0.9759], ["C", "9b", 0.1496, 0.0596, 0.0772], ["C", "9b", 0.1723, 0.026, 0.2543], ["C", "9b", 0.1663, 0.8204, 0.6775], ["C", "9b", 0.203, 0.7598, 0.6206], ["O", "9b", 0.065, 0.5695, 0.2379], ["Cl", "3a", 0, 0, 0.6331]], "relaxed_in": "r²SCAN+rVV10", "starting_structure": "a measured one from the Crystallography Open Database"}, "ground_state": {"method": "r²SCAN+rVV10", "program": "dft", "energy_above_hull_meV_per_atom": 231, "band_gap_eV": 3.55, "band_gap_with_spin_orbit_eV": 3.55, "magnetic_order": "none"}, "notes_on_the_results": {"notes": ["The remaining notes are on the crystal's structure and ground state.", "Its volume ends 6% smaller than in the measured structure from which it began. The calculation leaves out thermal and zero-point expansion."]}, "run_times": {"this_property": ["HSE06 single point with band energies, 2 runs (47 atoms, 3×3×3 k-mesh): 35 s (bands at 4 k-points) and 67 s (bands at 2 k-points) on 16 vCPUs.", "HSE06+SOC single point with band energies (47 atoms, 3×3×3 k-mesh, bands at 2 k-points): 6.5 min on 32 vCPUs (Intel Xeon).", "Together these used 3.9 vCPU-hours."]}}